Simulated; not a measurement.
{"reaction": "[Rh(H₂O)₆]³⁺ + C₆H₅N₃ ⇌ [Rh(C₆H₅N₃)(H₂O)₅]³⁺ + H₂O", "what": "Binding of C₆H₅N₃, to give Rh(III) with 1 × benzotriazole, at a net charge of +3", "ligand": {"name": "benzotriazole", "as_a_neutral_molecule": "C₆H₅N₃", "SMILES_without_its_movable_protons,_and_with_its_donors_numbered": "c12ccccc1[n-:1][n:2][n:3]2"}, "about": "An equilibrium in water at 25 °C and infinite dilution, of the sort that decides what wet etches, cleans and polishes dissolve and keep in solution. A complex here has one central atom, and is given in its lowest form found, with whatever number of bound waters that has. Ions and ligands are crossed to fill series, so many of these species would really precipitate, polymerise or react further, or form too slowly to be seen, and none of that is considered.", "series": ["Binding of C₆H₅N₃, to give M(III) with 1 × benzotriazole, at a net charge of +3", "Binding of L, with a charge of 0, to give Rh(III) with 1 × L, at a net charge of +3", "Binding of C₆H₅N₃, to give Rh(III) with n × benzotriazole, at a net charge of +3"], "method": {"solvent": "There are two models of the water, both inside a continuum. The fuller one gives each solute 12 explicit outer waters, beyond any that are bound to its centre. The other has no outer waters. The continuum has no hydrogen bonds, and hydrates small or highly charged ions too weakly, so without outer waters a reaction that neutralises charge is often too favourable by many powers of ten.", "structures": "The learned potential OrbMol-v2, with a cheap continuum and corrections from DFT, searched the number of bound waters, the donors, the protons' places, the shape and the conformation. The lowest forms were then relaxed in B3LYP-D4 by PySCF, in C-PCM water with SMD's radii, with def2-SVP on H to F, def2-TZVP on heavier atoms (less the main groups' f functions), and diffuse functions on N, chalcogens and halogens. They were ranked by their free energy in ωB97M-V, the main method, less 8 kJ/mol for each bound water, which is our estimate of its gain from outer waters. The lowest was given outer waters, as were any close second and any likely form with one or two more bound waters, which may last only among outer ones. The lowest of those was then taken, by that method and the potential's vibrations, or by DFT's own where those were in doubt. It's used in every method. The model with no outer waters uses the form from which that cluster was begun, which needn't be its own lowest. Except under its clusters, a species is described below as it is with no outer waters.", "outer_waters": "The learned potential searched about 250 arrangements of the outer waters on that form, and B3LYP-D4 relaxed the whole of the likeliest cluster in which the solute keeps its protons and ligands. Its vibrations are from one-sided differences of DFT's forces, less the potential's estimate of their anharmonic error. A solute X has the chemical potential of X(H₂O)₁₂, less that of (H₂O)₁₂ at a twelfth of the liquid's concentration. One minimum so stands for the liquid's many arrangements. Bound waters may come off as it relaxes, which leaves more than 12 outer ones, and those further ones are subtracted at water's own chemical potential. The solute's conformation isn't searched again among the waters, so it may keep an inner hydrogen bond that they would really open. A free ligand, or an ion with only water's ligands, usually has the mean of two or three independent searches. Any CCSD(T) value with outer waters is ωB97M-V's, plus what CCSD(T) changes in the reaction without them, in which each proton is for this counted as H₃O⁺ less H₂O. There is none if a species has another form among the waters.", "free_energies": "All methods share the terms for nuclear motion: a rigid rotor with B3LYP-D4's unscaled harmonic vibrations, from differences of its forces, with Grimme's free-rotor entropy for modes under about 100 cm⁻¹. Small imaginary wavenumbers, which waters' nearly free turns often give, count as real. The terms include the spin's multiplicity and the symmetry number, which for a complex and its clusters is that of its donors on the nearest ideal polyhedron, halved if it's chiral and its ligand isn't. A linear complex has the whole molecule's, if that is larger. Other forms, conformers and orbital degeneracy aren't counted. Solutes are at 1 mol/L, and water is the pure liquid.", "energies": "Final energies are single points by PySCF, in the def2-TZVPD basis with density fitting, in SMD's continuum of water at 25 °C, with SMD18's radii for Br and I and at least 2 Å for each metal. Elements past Kr have def2's scalar-relativistic core potentials, and there is no other relativity, no spin–orbit coupling and no counterpoise correction. The second continuum is C-PCM, with 1.2 times the van der Waals radii (1.32 Å for H, and at least 2.4 Å for metals) and no surface tensions. The values in a vacuum are on the same structures. There most ions with two or more negative charges don't bind their last electrons, which only the basis holds in.", "water": "With outer waters, a water molecule's chemical potential is the step from (H₂O)₁₂ to (H₂O)₁₃, by the means of about 16 searches of each. Without them, it's that of one molecule in the continuum, at 55.34 mol/L.", "properties": "Charges, spins and Wiberg's bond orders are of ωB97M-V's orbitals in SMD, in intrinsic atomic orbitals that are built on the free atoms' Hartree–Fock orbitals. The frontier levels are that calculation's too, where the lowest empty one is often a diffuse state, and the dipole is about the centre of mass.", "tests": "Of 464 species that were searched again with twice the starts, 13 came out over 14 kJ/mol lower with outer waters, which is 2.5 powers of ten in a constant, and 13 as much higher. The largest fall was 25 kJ/mol. Of 925 searches of outer waters on ions that had several, 1 ended over 25 kJ/mol above their middle one, or the lower of two. Such a stray is left out, but wouldn't be noticed in a complex with a ligand, which nearly always has only one. In 189 reactions with no outer waters, ωB97M-V/def2-QZVPPD was 2.9 kJ/mol from the main method on average (4.2% of their free energies' mean size). In 189 reactions with no outer waters, ωB97M-V by Psi4 was 0.9 kJ/mol from the main method on average (1.3% of their free energies' mean size).", "runs": "The runs below include those on rival forms, whose warnings needn't apply to the forms that are used."}, "results": [{"model": "with 12 outer waters", "equation": "[Rh(H₂O)₆]³⁺ + C₆H₅N₃ ⇌ [Rh(C₆H₅N₃)(H₂O)₅]³⁺ + H₂O", "known_error": "Against 553 binding constants that were measured, or follow from measured constants, ωB97M-V's values with 12 outer waters were 2.5 powers of ten off on average (50% of their mean size), with a mean error of +1.8. The other methods' average misses were: PBE0-D3(BJ) 3.3, r²SCAN-D4 2.9, CCSD(T) 2.5 (on 131). Between like-charged cases that differ only in the ion or the ligand, the 2741 changes were off by 67% of their measured mean size, and 92% of the 1754 of a power of ten or more had the right sign. Within one oxidation state, the 2708 changes were off by 67% of their measured mean size, and 92% of the 1736 of a power of ten or more had the right sign. The check of ωB97M-V, whose marks were 2 powers of ten, 50% and 85%, was missed. For the 270 with a ligand that we class, like this one, as binding by one donor, the mean error was +0.3, with a standard deviation of 1.9. Too few have this case's charges or this ion or this ligand to give an error for those.", "scatter": "Independent searches of one solute's outer waters scatter by about 6 kJ/mol, which here is a standard deviation of about 1.3 in the value.", "log₁₀ K of binding": {"ωB97M-V": 7.4, "PBE0-D3(BJ)": 8.1, "r²SCAN-D4": 7.8}, "agreement": "The 3 methods agree in sign, and span 0.7, or 9% of ωB97M-V's value. They share the structures and the model of the water, whose errors aren't in that spread."}, {"model": "with no outer waters", "equation": "[Rh(H₂O)₆]³⁺ + C₆H₅N₃ ⇌ [Rh(C₆H₅N₃)(H₂O)₅]³⁺ + H₂O", "known_error": "Against 553 binding constants that were measured, or follow from measured constants, ωB97M-V's values with no outer waters were 9.3 powers of ten off on average (185% of their mean size), with a mean error of +9.3. The other methods' average misses were: PBE0-D3(BJ) 10.0, r²SCAN-D4 10.1, LC-ωPBE-D3(BJ) 10.4, CCSD(T) 9.1 (on 188). Between like-charged cases that differ only in the ion or the ligand, the 2741 changes were off by 121% of their measured mean size, and 93% of the 1754 of a power of ten or more had the right sign. Within one oxidation state, the 2708 changes were off by 120% of their measured mean size, and 93% of the 1736 of a power of ten or more had the right sign. The check of ωB97M-V, whose marks were 2 powers of ten, 50% and 85%, was missed. For the 270 with a ligand that we class, like this one, as binding by one donor, the mean error was +6.9, with a standard deviation of 5.1. Too few have this case's charges or this ion or this ligand to give an error for those.", "log₁₀ K of binding": {"ωB97M-V": 7.0, "PBE0-D3(BJ)": 8.6, "r²SCAN-D4": 8.4, "LC-ωPBE-D3(BJ)": 8.8}, "agreement": "The 4 methods agree in sign, and span 1.8, or 26% of ωB97M-V's value. They share the structures and the model of the water, whose errors aren't in that spread.", "in_another_continuum": {"ωB97M-V in C-PCM": 9.9}}], "free_energy's_parts_kJ_per_mol": {"ωB97M-V energy in a vacuum": -363.3, "ωB97M-V SMD solvation": 299.2, "B3LYP-D4 nuclear motion, with spin and symmetry": 24.2, "total with no outer waters": -39.9, "ωB97M-V change to the model with outer waters": -2.5, "total with 12 outer waters": -42.4}, "species": [{"species": "[Rh(H₂O)₆]³⁺", "spin": "singlet", "spins_tried": ["singlet"], "coordination_number": 6, "shape": "octahedral", "bonds_to_the_centre": [{"donor": "H₂O", "B3LYP-D4_lengths_Å": [2.039, 2.039, 2.04, 2.04, 2.041, 2.042], "ωB97M-V_bond_orders": [0.37, 0.37, 0.37, 0.37, 0.37, 0.37]}], "ωB97M-V_charges_e": {"Rh": 1.47, "H₂O, on average": 0.26}, "most_positive_proton": {"on": "O", "ωB97M-V_charge_e": 0.458, "B3LYP-D4_bond_length_Å": 0.976}, "ωB97M-V_levels_eV": {"highest filled": -11.937, "lowest empty": -0.807}, "ωB97M-V_dipole_D": 5.54, "ωB97M-V_SMD_solvation_energy_kJ_per_mol": -2022.3, "B3LYP-D4_zero_point_energy_kJ_per_mol": 412.5, "symmetry_number": 24, "searched": {"relaxations by the learned potential": 264, "constitutions ranked by DFT": 4, "forms that DFT began to relax": 5}, "its_clusters_with_outer_waters": [{"hydrogen_bonds_given_to_the_outer_waters": 12, "hydrogen_bonds_taken_from_them": 3, "ωB97M-V_charge_on_them_e": 1.0, "B3LYP-D4_bonds_to_the_centre_Å": {"H₂O": [2.039, 2.041, 2.051, 2.056, 2.058, 2.059]}, "ωB97M-V_chemical_potential_less_that_with_no_outer_waters_kJ_per_mol": -100.4}, {"hydrogen_bonds_given_to_the_outer_waters": 12, "hydrogen_bonds_taken_from_them": 4, "ωB97M-V_charge_on_them_e": 0.99, "B3LYP-D4_bonds_to_the_centre_Å": {"H₂O": [2.039, 2.042, 2.045, 2.051, 2.061, 2.067]}, "ωB97M-V_chemical_potential_less_that_with_no_outer_waters_kJ_per_mol": -102.0}, {"hydrogen_bonds_given_to_the_outer_waters": 12, "hydrogen_bonds_taken_from_them": 3, "ωB97M-V_charge_on_them_e": 1.0, "B3LYP-D4_bonds_to_the_centre_Å": {"H₂O": [2.043, 2.046, 2.048, 2.051, 2.059, 2.06]}, "ωB97M-V_chemical_potential_less_that_with_no_outer_waters_kJ_per_mol": -105.0}]}, {"species": "C₆H₅N₃", "spin": "singlet", "the_ligands'_movable_protons_are_on": {"ring N (like atom 1)": 1}, "most_positive_proton": {"on": "N", "ωB97M-V_charge_e": 0.377, "B3LYP-D4_bond_length_Å": 1.019}, "ωB97M-V_most_negative_donor's_charge_e": -0.27, "ωB97M-V_levels_eV": {"highest filled": -8.981, "lowest empty": 0.652}, "ωB97M-V_dipole_D": 5.94, "ωB97M-V_SMD_solvation_energy_kJ_per_mol": -43.2, "B3LYP-D4_zero_point_energy_kJ_per_mol": 279.1, "symmetry_number": 1, "searched": {"relaxations by the learned potential": 176, "constitutions ranked by DFT": 2, "forms that DFT began to relax": 2}, "its_clusters_with_outer_waters": [{"hydrogen_bonds_given_to_the_outer_waters": 1, "hydrogen_bonds_taken_from_them": 2, "ωB97M-V_charge_on_them_e": -0.08, "ωB97M-V_chemical_potential_less_that_with_no_outer_waters_kJ_per_mol": 19.0}, {"hydrogen_bonds_given_to_the_outer_waters": 1, "hydrogen_bonds_taken_from_them": 2, "ωB97M-V_charge_on_them_e": -0.08, "ωB97M-V_chemical_potential_less_that_with_no_outer_waters_kJ_per_mol": 19.6}, {"hydrogen_bonds_given_to_the_outer_waters": 1, "hydrogen_bonds_taken_from_them": 2, "ωB97M-V_charge_on_them_e": -0.07, "ωB97M-V_chemical_potential_less_that_with_no_outer_waters_kJ_per_mol": 11.4}]}, {"species": "[Rh(C₆H₅N₃)(H₂O)₅]³⁺", "spin": "singlet", "spins_tried": ["singlet"], "coordination_number": 6, "shape": "octahedral", "opposite_each_other": ["H₂O and H₂O", "H₂O and H₂O", "H₂O and ring N (like atom 1) of C₆H₅N₃"], "bonds_to_the_centre": [{"donor": "ring N (like atom 1) of C₆H₅N₃", "B3LYP-D4_lengths_Å": [1.998], "ωB97M-V_bond_orders": [0.5]}, {"donor": "H₂O", "B3LYP-D4_lengths_Å": [2.041, 2.043, 2.044, 2.045, 2.084], "ωB97M-V_bond_orders": [0.37, 0.36, 0.37, 0.36, 0.29]}], "ωB97M-V_charges_e": {"Rh": 1.4, "C₆H₅N₃": 0.38, "H₂O, on average": 0.24}, "the_ligands'_movable_protons_are_on": {"ring N (like atom 1)": 1}, "most_positive_proton": {"on": "O", "ωB97M-V_charge_e": 0.457, "B3LYP-D4_bond_length_Å": 0.976}, "ωB97M-V_levels_eV": {"highest filled": -9.562, "lowest empty": -0.805}, "ωB97M-V_dipole_D": 11.84, "ωB97M-V_SMD_solvation_energy_kJ_per_mol": -1735.5, "B3LYP-D4_zero_point_energy_kJ_per_mol": 635.1, "symmetry_number": 4, "searched": {"relaxations by the learned potential": 220, "constitutions ranked by DFT": 7, "forms that DFT began to relax": 8}, "B3LYP-D4_harmonic_wavenumbers_cm⁻¹": "43 66 76 97 158 163 170 181 187 193 205 215 223 225 230 243 257 286 310 342 431 451 459 463 473 479 486 559 580 650 656 665 688 701 711 723 745 779 795 801 829 868 884 886 905 919 941 995 1026 1040 1069 1138 1157 1204 1273 1319 1332 1377 1430 1433 1484 1547 1590 1603 1605 1615 1622 1646 1677 3200 3210 3227 3250 3553 3661 3678 3681 3690 3695 3736 3746 3751 3761 3766", "B3LYP-D4_atoms_Å": "Rh 0.000 0.000 0.000; C -3.260 -1.142 -2.387; C -4.167 -0.991 -3.448; C -3.995 0.139 -4.230; C -2.964 1.086 -3.973; C -2.068 0.935 -2.928; C -2.233 -0.209 -2.126; N -1.565 -0.700 -1.025; N -2.098 -1.818 -0.621; N -3.105 -2.093 -1.419; H -4.953 -1.722 -3.635; H -4.669 0.313 -5.072; H -2.878 1.957 -4.625; H -1.276 1.657 -2.738; O 1.608 0.656 1.152; O 0.894 0.677 -1.708; O -0.920 -0.583 1.729; O -0.849 1.837 0.262; O 0.946 -1.797 -0.241; H 0.340 -2.561 -0.291; H 1.079 -0.031 -2.353; H -1.449 -1.398 1.623; H 2.474 0.571 0.713; H -0.916 2.366 -0.555; H -3.652 -2.942 -1.260; H 1.569 -2.001 0.483; H -1.749 1.800 0.637; H 1.530 1.593 1.411; H 1.751 1.109 -1.531; H -0.286 -0.764 2.450", "its_clusters_with_outer_waters": [{"hydrogen_bonds_given_to_the_outer_waters": 11, "hydrogen_bonds_taken_from_them": 3, "ωB97M-V_charge_on_them_e": 0.88, "B3LYP-D4_bonds_to_the_centre_Å": {"ring N (like atom 1) of C₆H₅N₃": [2.005], "H₂O": [2.04, 2.044, 2.046, 2.057, 2.096]}, "ωB97M-V_chemical_potential_less_that_with_no_outer_waters_kJ_per_mol": -97.3}], "the_first_cluster's_B3LYP-D4_atoms_Å": "Rh 0.000 0.000 0.000; C -3.084 -1.943 -2.087; C -4.057 -2.022 -3.098; C -4.136 -0.932 -3.949; C -3.282 0.197 -3.807; C -2.324 0.277 -2.810; C -2.236 -0.825 -1.937; N -1.432 -1.112 -0.857; N -1.733 -2.285 -0.373; N -2.711 -2.794 -1.089; H -4.705 -2.893 -3.199; H -4.873 -0.935 -4.755; H -3.390 1.026 -4.509; H -1.672 1.140 -2.702; O 1.474 1.155 0.941; O 0.762 0.414 -1.853; O -0.787 -0.469 1.823; O -1.142 1.681 -0.220; O 1.218 -1.653 0.122; H 0.903 -2.347 0.777; H 1.126 -0.409 -2.276; H -1.795 -0.446 1.853; H 2.375 0.771 0.759; H -0.549 2.472 -0.272; H -3.090 -3.744 -0.843; H 2.147 -1.375 0.351; H -1.828 1.878 0.490; H 1.445 2.088 0.596; H 1.484 1.109 -1.885; H -0.446 0.130 2.540; O 0.907 3.452 -0.271; H 1.025 4.368 0.021; H 1.511 3.303 -1.039; O 3.552 -0.404 0.394; H 4.290 -0.602 0.989; H 3.901 -0.462 -0.538; O -1.603 3.147 3.702; H -0.822 2.545 3.675; H -1.239 4.042 3.632; O -3.397 -0.351 1.807; H -3.819 -0.605 2.642; H -3.453 0.634 1.770; O -3.708 -5.262 -0.461; H -4.123 -5.298 0.416; H -3.034 -5.960 -0.443; O 0.386 1.254 3.493; H 0.881 0.940 4.266; H 1.042 1.368 2.773; O 1.771 -1.932 -2.614; H 1.403 -2.535 -3.277; H 1.529 -2.290 -1.738; O -2.971 2.310 1.557; H -3.590 2.986 1.242; H -2.514 2.692 2.358; O 0.065 -3.531 1.548; H -0.758 -3.274 1.084; H -0.090 -3.303 2.478; O 2.545 2.350 -2.104; H 2.685 2.568 -3.062; H 3.425 2.199 -1.727; O 4.239 -0.696 -2.193; H 4.219 0.146 -2.672; H 3.426 -1.169 -2.481; O 2.900 2.914 -4.727; H 2.637 3.818 -4.963; H 2.359 2.346 -5.298"}], "run_times": ["a search by a learned potential (OrbMol-v2, with a cheap continuum), with single points by B3LYP-D4 in C-PCM water in PySCF, 3 runs (3 to 19 atoms): 18 to 173 s each on 8 vCPUs (AMD EPYC).", "relaxation of the likeliest forms by B3LYP-D4 in C-PCM water, in PySCF (19 atoms): 352 s on 8 vCPUs (AMD EPYC).", "a search by a learned potential (OrbMol-v2, with a cheap continuum), with single points and forces by B3LYP-D4 in C-PCM water in PySCF (19 atoms): 122 s on 8 vCPUs (AMD EPYC).", "relaxation of the likeliest forms by B3LYP-D4 in C-PCM water, in PySCF, 2 runs (3 to 14 atoms): 17 to 103 s each on 4 vCPUs (AMD EPYC).", "vibrations by B3LYP-D4 in C-PCM water, in PySCF, 2 runs (3 to 14 atoms): 5 to 401 s each on 4 vCPUs (AMD EPYC).", "def2-TZVPD single points in PySCF, in four functionals in SMD water, and in ωB97M-V also in C-PCM and a vacuum, 6 runs (3 to 19 atoms): 11 to 450 s each on 4 vCPUs (AMD EPYC).", "vibrations by B3LYP-D4 in C-PCM water, in PySCF, 2 runs (19 to 30 atoms): 204 to 1,680 s each on 16 vCPUs (AMD EPYC).", "a search of outer waters by a learned potential (OrbMol-v2, with a cheap continuum), 7 runs (50 to 66 atoms): 498 to 1,368 s each on 32 vCPUs (AMD EPYC, Intel Xeon).", "relaxation with outer waters by B3LYP-D4 in C-PCM water, in PySCF, 6 runs (50 to 55 atoms): 621 to 941 s each on 16 vCPUs (AMD EPYC).", "vibrations with outer waters by B3LYP-D4 in C-PCM water, in PySCF, 16 runs (50 to 66 atoms): 1,050 to 9,327 s each on 32 vCPUs (AMD EPYC, Intel Xeon).", "def2-TZVPD single points in PySCF, in three functionals in SMD water, 6 runs (50 to 55 atoms): 852 to 1,508 s each on 16 vCPUs (AMD EPYC, Intel Xeon).", "a search by a learned potential (OrbMol-v2, with a cheap continuum), with single points and forces by B3LYP-D4 in C-PCM water in PySCF (30 atoms): 815 s on 16 vCPUs (AMD EPYC).", "relaxation of the likeliest forms by B3LYP-D4 in C-PCM water, in PySCF (30 atoms): 1,256 s on 16 vCPUs (AMD EPYC).", "def2-TZVPD single points in PySCF, in four functionals in SMD water, and in ωB97M-V also in C-PCM and a vacuum, 4 runs (30 atoms): 1,049 to 1,345 s each on 8 vCPUs (AMD EPYC, Intel Xeon).", "relaxation with outer waters by B3LYP-D4 in C-PCM water, in PySCF (66 atoms): 2,236 s on 32 vCPUs (AMD EPYC).", "def2-TZVPD single points in PySCF, in three functionals in SMD water (66 atoms): 1,632 s on 32 vCPUs (AMD EPYC)."]}